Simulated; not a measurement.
{"formula": "C22H26O4", "space_group": "P-1", "property": "spin–orbit splittings at the band edges", "method": {"name": "r²SCAN with spin–orbit coupling", "program": "dft", "known_error": "In our tests on 11 semiconductors with no atom heavier than tellurium, r²SCAN's split-off energies were typically 5% under the measured ones (in Carrier and Wei, arXiv:cond-mat/0403409), while its gaps are usually too narrow, and its spin splittings have had only one test against measurement (Sakano et al., arXiv:1205.3005)."}, "notes": ["The bands, and so the gap, were made self-consistent with spin–orbit coupling, with no atom moved.", "The crystal has an inversion, which with time reversal keeps every level twofold, so no band's spins are split.", "Coordinates of k are in the reciprocal axes of the conventional cell.", "The remaining notes are on the crystal's structure and ground state.", "In a crystal of molecules, the gap in r²SCAN+rVV10 was typically 35 to 45% narrower than by G₀W₀ in our tests."], "structure": {"cell": {"a": 5.36, "b": 8.087, "c": 11.856, "alpha": 71.17, "beta": 89.95, "gamma": 72.01}, "sites": [["C", "2i", 0.0135, 0.3966, 0.2154], ["C", "2i", 0.0863, 0.7261, 0.6944], ["C", "2i", 0.1502, 0.5024, 0.2332], ["C", "2i", 0.206, 0.1548, 0.6484], ["C", "2i", 0.2223, 0.8238, 0.7241], ["C", "2i", 0.2381, 0.6191, 0.1309], ["C", "2i", 0.3237, 0.044, 0.0798], ["C", "2i", 0.3249, 0.9611, 0.6396], ["C", "2i", 0.352, 0.2846, 0.581], ["C", "2i", 0.4048, 0.1819, 1.0012], ["C", "2i", 0.4187, 0.8647, 0.0782], ["H", "2i", 0.0253, 0.5967, 0.8762], ["H", "2i", -0.0034, 0.21, 0.6137], ["H", "2i", 0.0483, 0.7409, 0.6007], ["H", "2i", 0.185, 0.0747, 0.1426], ["H", "2i", 0.1933, 0.5088, 0.3206], ["H", "2i", 0.2125, 0.1443, 0.7428], ["H", "2i", 0.2582, 0.8031, 0.819], ["H", "2i", 0.2597, 0.4247, 0.5825], ["H", "2i", 0.2903, 0.9662, 0.5473], ["H", "2i", 0.3318, 0.3221, 1.0018], ["H", "2i", 0.3585, 0.2911, 0.4876], ["H", "2i", 0.4447, 0.7637, 0.3777], ["H", "2i", 0.4604, 0.0827, 0.3381], ["O", "2i", 0.2233, 0.621, 0.0284], ["O", "2i", 0.339, 0.734, 0.1649]], "relaxed_in": "r²SCAN+rVV10", "starting_structure": "a measured one from the Crystallography Open Database"}, "values": {"r²SCAN_gap_without_the_coupling_eV": 2.84, "r²SCAN_gap_with_the_coupling_eV": 2.84, "valence_top_at": "zone-boundary point k = (0.5, 0.5, 0.5)", "conduction_bottom_at": "zone-boundary point k = (0.5, 0.5, 0.5)", "valence_spin_splitting_meV": 0, "valence_spin_splitting_coefficient_α_eV_Å": 0, "conduction_spin_splitting_meV": 0, "conduction_spin_splitting_coefficient_α_eV_Å": 0}, "ground_state": {"method": "r²SCAN+rVV10", "program": "dft", "energy_above_hull_meV_per_atom": 177, "magnetic_order": "none"}, "notes_on_the_results": {"notes": ["Without the coupling, the valence edge at the zone-boundary point k = (0.5, 0.5, 0.5) has three levels within 178 meV. With it, the second pair of levels there lies 82 meV lower than the first, and the third 178 meV lower. The closest fit to one threefold level has a split-off energy of 2.1 meV. That doesn't count as a value, since unrelated levels can fit so small an energy by chance.", "Without the coupling, the conduction edge isn't a threefold level that lies clear of the other bands, so it gets no split-off energy.", "The remaining notes are on the crystal's structure and ground state.", "Its volume ends 7% smaller than in the measured structure from which it began. The calculation leaves out thermal and zero-point expansion."]}, "run_times": {"this_property": ["r²SCAN single point, 2 runs (52 atoms): 7 s (24 k-points) and 25 s (105 k-points) on 16 vCPUs.", "r²SCAN single point with band energies, 2 runs (52 atoms, 24 k-points): 13 s (bands at 38 k-points) and 23 s (bands at 111 k-points) on 16 vCPUs (AMD EPYC).", "r²SCAN+SOC single point with band energies (52 atoms, 24 k-points, with a search for the band edges over many further k-points): 26 s on 16 vCPUs (AMD EPYC).", "Together these used 25 vCPU-minutes."]}}